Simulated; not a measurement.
{"formula": "MnP4", "space_group": "Cc", "property": "second-order optical susceptibility", "method": {"name": "r²SCAN perturbation theory to third order, for the electrons at low frequency with the ions held", "program": "The DFT code, with our own scripts for the figures over directions", "known_error": "In our tests on CdTe, ZnGeP₂, GaAs and ZnO, whose gaps in r²SCAN are under 1.5 eV, the largest entries were 1.2, 1.2, 1.35 and 3.2 times those measured with infrared light (ZnO's by Zu et al., arXiv:2304.14532), and a smaller entry was far rougher."}, "notes": ["The response has local fields but no excitons, and keeps r²SCAN's own gap, which is about 0.8 eV on its k-mesh, though a mesh can miss the band edges.", "d is half of χ⁽²⁾, in Voigt's notation with x along a, y along b and z normal to both. Symmetry, and Kleinman's at low frequency, gives the entries that aren't listed, and all change sign in the inverted crystal.", "A powder's d is Kurtz and Perry's root mean square over orientations, which ignores phase matching. The largest d is a size, without its sign.", "A direction in square brackets is a lattice vector's."], "values": {"powder_d_pm_per_V": 62.9, "largest_d_with_pump_and_harmonic_polarised_alike_pm_per_V": 134, "light_polarised_for_that_d": "along [101]", "d_pm_per_V": {"d33": 95.6, "d13": 57.3, "d11": 35.9, "d32": 18.0, "d12": 6.67, "d31": 0.32}, "refractive_indices_for_light_polarised": {"at θ = 75° from z and φ = 180° from x": 4.047, "along b": 4.079, "at θ = 15° from z and φ = 0° from x": 4.203}, "miller_ratio_pm_per_V": 0.016}, "structure": {"cell": {"a": 5.096, "b": 10.503, "c": 10.859, "beta": 93.82}, "sites": [["Mn", "4a", 0, 0.1, 0], ["Mn", "4a", 0.2184, 0.2278, 0.2217], ["P", "4a", 0.0186, 0.1156, 0.7875], ["P", "4a", 0.0303, 0.4183, 0.7624], ["P", "4a", 0.1873, 0.4498, 0.9573], ["P", "4a", 0.1951, 0.2467, 0.4405], ["P", "4a", 0.2885, 0.0555, 0.5215], ["P", "4a", 0.3033, 0.2533, 0.021], ["P", "4a", 0.4135, 0.1199, 0.7113], ["P", "4a", 0.425, 0.4276, 0.6966]], "relaxed_in": "r²SCAN", "starting_structure": "a calculated one from the Materials Project"}, "ground_state": {"method": "r²SCAN", "program": "dft", "energy_above_hull_meV_per_atom": 0, "magnetic_order": "none"}, "notes_on_the_results": {"notes": ["Miller's ratio is the powder's d over the cube of the mean linear susceptibility. The run bounds its own numerical error at 0.41 pm/V in an entry of d.", "The remaining notes are on the crystal's structure and ground state.", "At its size, the gap in r²SCAN is typically 20 to 40% too narrow, by our tests, and can be under half the real one."]}, "run_times": {"this_property": ["r²SCAN DFPT Raman tensors and χ⁽²⁾ with their ground state (20 atoms, 75 k-points, 256-point k-mesh for the density and further k-points of its own for the field's response): 9.2 min on 16 vCPUs (Intel Xeon)."]}}